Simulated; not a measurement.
{"formula": "BaGaAlTe4", "space_group": "P4/nbm", "property": "electronic permittivity and Born charges", "method": {"name": "HSE06 perturbation theory, with the ions held, on the structure from r²SCAN+rVV10", "program": "dft", "known_error": "In our tests of HSE06 on 19 crystals without moments, the electronic permittivity was typically 2% from the measured one, and at worst 35% too low."}, "notes": ["Those differ slightly, which adds to the error of any difference between the runs, and can by itself fail a check.", "The indices and the reflectance, at normal incidence, hold well below the gap and above the vibrations, and the polarisability is by Clausius and Mossotti's relation. A single permittivity is a mean over directions, and the single index and the reflectance follow from the mean electronic permittivity. The principal indices are listed lowest first, and the birefringence is their spread.", "Tensors have x along a and y in the plane of a and b, and a Born tensor is that of the atom at its site's listed position, with a row for each direction of the field.", "The structure's stability wasn't tested in HSE06.", "The values leave out spin–orbit coupling.", "The remaining notes are on the crystal's structure and ground state.", "The gap in r²SCAN+rVV10 is typically 20 to 30% too narrow, by our tests.", "With spin–orbit coupling a gap in r²SCAN+rVV10 is usually too narrow, so it needn't be nearer the real one than the gap without."], "caution": "Some of these results are doubtful; see the notes after them.", "structure": {"origin_choice": 2, "cell": {"a": 8.511, "c": 6.724}, "sites": [["Ba", "2a", 0.25, 0.25, 0], ["Ga", "2c", 0.75, 0.25, 0], ["Al", "2d", 0.75, 0.25, 0.5], ["Te", "8m", 0.0812, 0.9188, 0.2525]], "relaxed_in": "r²SCAN+rVV10", "starting_structure": "a calculated one, made by putting other elements into a structure from the Materials Project or the Crystallography Open Database and relaxing it with the learned potential PET-OMat"}, "values": {"electronic_permittivity": 6.68, "refractive_index": 2.59, "principal_refractive_indices": [2.488, 2.488, 2.77], "birefringence": 0.282, "reflectance_below_the_gap": 0.196, "electronic_polarisability_Å3_per_formula_unit": 38.1, "electronic_permittivity_tensor": [[6.19, 0, 0], [0, 6.19, 0], [0, 0, 7.67]], "born_charges_e": [{"site": "Ba", "mean": 2.61, "tensor": [[3.05, 0, 0], [0, 3.05, 0], [0, 0, 1.72]]}, {"site": "Ga", "mean": 2.44, "tensor": [[2.16, 0, 0], [0, 2.16, 0], [0, 0, 3.0]]}, {"site": "Al", "mean": 2.63, "tensor": [[1.86, 0, 0], [0, 1.86, 0], [0, 0, 4.15]]}, {"site": "Te", "mean": -1.92, "tensor": [[-1.77, 0.23, -0.14], [0.23, -1.77, 0.14], [-0.15, 0.15, -2.22]]}]}, "ground_state": {"method": "r²SCAN+rVV10", "program": "dft", "energy_above_hull_meV_per_atom": 0, "magnetic_order": "none"}, "notes_on_the_results": {"notes": ["The field's first k-mesh was too coarse, so HSE06's response is from a finer one.", "Where the gap without exact exchange is narrow or closed, as it is here, HSE06's electronic permittivity can be far off."]}, "run_times": {"this_property": ["HSE06 single point (14 atoms, 16 k-points): 20 s on 16 vCPUs (AMD EPYC).", "HSE06 DFPT permittivity and Born charges with their ground state (14 atoms, 16 k-points): 7.6 min on 32 vCPUs (Intel Xeon).", "r²SCAN DFPT permittivity and Born charges with their ground state (14 atoms, 16 k-points): 97 s on 16 vCPUs (Intel Xeon).", "r²SCAN DFPT permittivity and Born charges with their ground state (14 atoms, 54 k-points, further k-points of its own for the field's response): 64 s on 16 vCPUs (AMD EPYC).", "HSE06 DFPT permittivity and Born charges with their ground state (14 atoms, 64 k-points, further k-points of its own for the field's response): 3.8 min on 32 vCPUs (AMD EPYC).", "Together these used 6.9 vCPU-hours."]}}